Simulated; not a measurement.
{"formula": "La2NiPtC", "space_group": "P4/mmm", "property": "plasma frequency and Fermi velocity", "method": {"name": "r²SCAN", "program": "The DFT code and BoltzTraP2 26.3.1", "known_error": "In our tests on 28 metals, its plasma frequencies missed the measured ones by 13% in the median and were mostly too high, most of all in the magnets Fe and FeSn, at 1.7 and 2.6 times the measured."}, "notes": ["BoltzTraP2 interpolated the bands from 195 irreducible k-points. The sums over the Fermi surface are at 300 K, without spin–orbit coupling. The plasma frequency is Drude's, unscreened. All electrons are taken to have one mean free path λ, which isn't calculated. Correlations that make electrons heavier are left out."], "structure": {"cell": {"a": 5.311, "c": 3.614}, "sites": [["La", "2e", 0, 0.5, 0.5], ["Ni", "1a", 0, 0, 0], ["Pt", "1c", 0.5, 0.5, 0], ["C", "1b", 0, 0, 0.5]], "relaxed_in": "r²SCAN", "starting_structure": "a calculated one from the Alexandria database"}, "values": {"plasma_frequency_eV": 4.13, "rms_fermi_velocity_1e5_m_per_s": 5.29, "resistivity_times_mean_free_path_1e-16_ohm_m2": 16.2, "lowest_plasma_frequency_eV": 3.57, "highest_plasma_frequency_eV": 5.05, "resistivity_times_mean_free_path_along_best_axis_1e-16_ohm_m2": 10.3, "resistivity_times_mean_free_path_along_worst_axis_1e-16_ohm_m2": 22.5}, "ground_state": {"method": "r²SCAN", "program": "dft", "energy_above_hull_meV_per_atom": 77, "magnetic_order": "none"}, "notes_on_the_results": {"notes": ["The plasma frequency is 3.57 eV in the ab plane and 5.05 along c, with a root mean square of 4.13. On their own k-mesh, these sums have 0.48 states per eV and atom at the Fermi level.", "The resistivity times λ is 22.5 × 10⁻¹⁶ Ω m² in the ab plane and 10.3 along c, with a harmonic mean of 16.2."]}, "run_times": {"this_property": ["r²SCAN single point with band energies, 3 runs (5 atoms, 432 k-points): from 11 s (bands at 80 k-points) to 21 s (bands at 195 k-points) on 4 vCPUs, summing to 51 s.", "BoltzTraP2, band interpolation and Boltzmann transport, 2 runs (5 atoms, 4 bands): 5 s (80 irreducible k-points) and 5 s (195 irreducible k-points) on 4 vCPUs (Intel Xeon).", "Together these used 4.1 vCPU-minutes."]}}